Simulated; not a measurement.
{"formula": "Ni2MnS6", "space_group": "C2/m", "property": "altermagnetism and spin splitting", "method": {"name": "r²SCAN+rVV10", "program": "dft", "known_error": "Its classing of a given order agreed with a second analysis for all 137 antiferromagnets in our tests, so it is as sure as the calculated order and structure."}, "notes": ["These values belong to the calculated collinear order, which may well not be the real one, and another order would have others.", "In the calculated order, spins are opposed in half of the Mn–Mn pairs at 3.31 Å. The real crystal's pattern can be another.", "The remaining notes are on the crystal's structure and ground state.", "r²SCAN+rVV10 can choose the wrong magnetic order, or give one to a crystal that really has none."], "caution": "The crystal's structure or ground state is in some doubt; see the notes after the results.", "structure": {"cell": {"a": 11.296, "b": 3.313, "c": 9.464, "beta": 116.48}, "sites": [["Ni", "4i", 0.333, 0, 0.6661], ["Mn", "2a", 0, 0, 0], ["S", "4i", 0.015, 0, 0.2531], ["S", "4i", 0.3164, 0, 0.4218], ["S", "4i", 0.3387, 0, 0.9098]], "relaxed_in": "r²SCAN+rVV10", "starting_structure": "a calculated one from the Alexandria database"}, "values": {"is_altermagnet": false, "largest_spin_moment_within_a_sphere_μB": 2.9}, "ground_state": {"method": "r²SCAN+rVV10", "program": "dft", "energy_above_hull_meV_per_atom": 96, "magnetic_order": "antiferromagnetic"}, "notes_on_the_results": {"notes": ["It isn't an altermagnet, since a translation takes one spin's atoms to the other's, which makes the two spins' bands the same at every k-point. None of the orders that were searched is one.", "The remaining notes are on the crystal's structure and ground state.", "In its magnetic order, a distortion shifts atoms by up to 0.01 Å, which is averaged out in the structure that is given.", "Calculated moments can open a gap as narrow as this crystal's in one that is really a metal, as r²SCAN's do in TaSe₂, though a real gap may also be wider."]}}